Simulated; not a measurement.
{"formula": "Fe3Ni", "space_group": "Pm-3n", "property": "plasma frequency and Fermi velocity", "method": {"name": "r²SCAN", "program": "The DFT code and BoltzTraP2 26.3.1", "known_error": "In our tests on 28 metals, its plasma frequencies missed the measured ones by 13% in the median and were mostly too high, most of all in the magnets Fe and FeSn, at 1.7 and 2.6 times the measured."}, "notes": ["BoltzTraP2 interpolated the bands from 91 irreducible k-points. The sums over the Fermi surface are at 300 K, without spin–orbit coupling. The plasma frequency is Drude's, unscreened. All electrons are taken to have one mean free path λ, which isn't calculated. Correlations that make electrons heavier are left out.", "These are the figures of the magnetic order that is given, and can change much with that order.", "The remaining notes are on the crystal's structure and ground state.", "r²SCAN puts the magnetic metals Cr, Fe and Co too low in energy beside many of their compounds, so one that has been made can seem unstable, most of all where that element is among its competing phases.", "r²SCAN can give a metal moments that are too large, or that the real one lacks, and can choose the wrong order."], "structure": {"cell": {"a": 4.538}, "sites": [["Fe", "6c", 0.25, 0, 0.5], ["Ni", "2a", 0, 0, 0]], "relaxed_in": "r²SCAN", "starting_structure": "a calculated one from the Alexandria database"}, "values": {"plasma_frequency_eV": 5.74, "rms_fermi_velocity_1e5_m_per_s": 4.59, "resistivity_times_mean_free_path_1e-16_ohm_m2": 10.4, "spin_polarisation_of_current_percent": 77}, "ground_state": {"method": "r²SCAN", "program": "dft", "energy_above_hull_meV_per_atom": 40, "magnetic_order": "ferromagnetic"}, "notes_on_the_results": {"notes": ["The mean plasma frequency is 5.40 eV for the majority spin and 1.95 eV for the minority spin, which add in squares. In these sums the two spins have 0.13 and 0.57 states per eV and atom, with root-mean-square velocities of 10.1 and 1.73 × 10⁵ m/s. With one relaxation time, the current's spin polarisation is 77%, in favour of the majority spin.", "The remaining notes are on the crystal's structure and ground state.", "Another structure of this formula, one built by analogy with a form of Fe₃Co, in space group P4/mmm, lies 15 meV per atom below the crystal."]}, "run_times": {"this_property": ["r²SCAN single point with band energies (8 atoms, 11×11×11 k-mesh, bands at 44 k-points, spin-polarised): 15 s on 4 vCPUs (Intel Xeon).", "r²SCAN single point with band energies, 2 runs (8 atoms, 11×11×11 k-mesh, spin-polarised): 10 s (bands at 91 k-points) and 23 s (bands at 320 k-points) on 16 vCPUs (Intel Xeon).", "BoltzTraP2, band interpolation and Boltzmann transport, 2 runs (8 atoms, 13 bands): 26 s (44 irreducible k-points) and 27 s (91 irreducible k-points) on 4 vCPUs (Intel Xeon).", "Together these used 13 vCPU-minutes."]}}